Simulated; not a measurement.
{"material": "HfO2 with Sc on 6.25% of the cation sites and V on 6.25% of the cation sites, stress-free", "wanted": "its permittivity, stiffness and piezoelectric constants", "series": ["HfO2 with 2 Sc on cation sites and 2 X on cation sites, in a cell of 32 formula units, stress-free: the element X changes", "Fluorite oxides with 2 Sc on cation sites and 2 V on cation sites, in a cell of 32 formula units, stress-free: the host changes", "HfO2 with 2 X on cation sites and 2 V on cation sites, in a cell of 32 formula units, stress-free: the element X changes", "HfO2 with n Sc on cation sites and n V on cation sites, in a cell of 32 formula units, stress-free: the number n changes"], "method": "Plane-wave PAW DFT in our DFT code, at 0 K, in a neutral periodic cell of 32 formula units, Hf28Sc2V2O64, with a smooth cutoff centred at 570 eV (510 in HSE06). Structures were searched with the learned potential PET-MAD, and relaxed on the forces of r²SCAN+rVV10. The cations are in one fixed quasi-random arrangement. The search for the tetragonal phase leans against forms in which Hf and Zr lose their eighth bond, so such a form can lie lower. The cell's edges are relaxed and its angles held, but for the monoclinic one. Values in r²SCAN, PBEsol, LDA and HSE06 are each relaxed again in that functional, on its own lattice. Gaps are between the last filled and the first empty level on four k-points that include Γ, after a search for lower electronic states. Optical permittivities and Born charges are by perturbation theory, on k-points that our DFT code refines. The ions' harmonic response, the stiffness and the Berry phases are by finite differences on the k-point (¼, ¼, ¼), and in HSE06 on those four points.", "definitions": "Permittivities are relative and at fixed strain, stiffnesses are at fixed field, and piezoelectric constants are the proper ones. All are those of one domain, with no part from moving walls, hopping defects or a change of phase. Axes 1, 2 and 3 are x, y and z, which lie along or near each cell's a, b and c. In the polar phase a is the long axis, and c points along the polarisation as counted from the fluorite structure. The tetragonal phase has a cell like the fluorite's, and its fourfold axis is that of its largest shift, which is usually a. d33f is along c, with the plane across it clamped. A mean is a third of the trace. The effective polar frequency is that at which one vibration with all the Born charges' strength would give the ions' part of the permittivity. The shifts are means along axis 3, for a field or a strain along it, and linearity is tested only there. Coordinations are Hoppe's effective ones.", "known_errors": ["Mean errors of r²SCAN+rVV10 against measurements at room temperature, with marks that were set beforehand: monoclinic and polar fluorites' static permittivity, 17% on 4 values (mark 25%); bulk yttria-stabilised zirconia's static permittivity, 21% on 4 values (mark 20%) and 44% on 1 change with doping, which misses; doped tetragonal and cubic films' static permittivity, 41% on 6 values (mark 25%), which misses; yttria-stabilised zirconia's optical permittivity, 9% on 1 value (mark 10%).", "For HfO2 and its alloys alone, the sizes were off by these amounts: static permittivity −31 to +145% (8 values).", "For ZrO2 and its alloys alone, the sizes were off by these amounts: static permittivity −11 to +27% (6 values); optical permittivity +9% (1 value).", "Laboratories differ by up to about half on these permittivities. Stiffnesses, piezoelectric constants, strained films and uncompensated vacancies weren't checked against measurements.", "Against denser k-meshes, in one or two doped cells, the semilocal permittivities, stiffnesses and e33 moved by 0.2% at most, and the shears' e by under 2%, but the one k-point splits tetragonal HfO2's two equal principal values by up to 6%.", "In 16 polar cells VASP, along our DFT code's patterns of shifts, differed on average by 2.9% in the ions' part of ε33, 3.7% in e33 and 0.6% in C33.", "In 3 doped hafnias, the standard deviation between two or three quasi-random arrangements was 0 to 2% in the monoclinic phase's mean static permittivity, 1 to 5% in the polar one's, 18 to 39% in the tetragonal one's and 7 to 43% in e33.", "In 5 doped zirconias, the standard deviation between two or three quasi-random arrangements was 0 to 1% in the monoclinic phase's mean static permittivity, 1 to 10% in the polar one's, 2 to 7% in the tetragonal one's and 3 to 32% in e33."], "doubts": ["Some of these results are doubtful; see the notes after them."], "phases": {"polar orthorhombic (Pca2₁)": {"mean_static_permittivity": {"r²SCAN+rVV10": 30.1, "r²SCAN": 27.8, "PBEsol": 29.1, "LDA": 25.2, "HSE06": 27.0}, "static_permittivity_11_22_33": {"r²SCAN+rVV10": [28.9, 29.0, 32.4], "r²SCAN": [22.5, 30.4, 30.6], "PBEsol": [29.9, 28.0, 29.5], "LDA": [22.9, 27.5, 25.1], "HSE06": [21.0, 30.0, 30.1]}, "mean_optical_permittivity": {"r²SCAN+rVV10": 4.99, "r²SCAN": 4.92, "PBEsol": 5.44, "LDA": 5.56, "HSE06": 4.53}, "e33_C_per_m2": {"r²SCAN+rVV10": -2.47, "r²SCAN": -1.94, "PBEsol": -1.65, "LDA": -1.78, "HSE06": -1.78}, "e31_C_per_m2": {"r²SCAN+rVV10": -4.16, "r²SCAN": -3.14, "PBEsol": -2.6, "LDA": -2.27, "HSE06": -2.75}, "e32_C_per_m2": {"r²SCAN+rVV10": -2.79, "r²SCAN": -2.09, "PBEsol": -1.94, "LDA": -1.8, "HSE06": -1.86}, "e15_C_per_m2": {"r²SCAN+rVV10": -0.5, "r²SCAN": -0.65, "PBEsol": 0.26, "LDA": -0.35, "HSE06": -0.65}, "e24_C_per_m2": {"r²SCAN+rVV10": 0.59, "r²SCAN": 0.45, "PBEsol": 0.56, "LDA": 0.91, "HSE06": 0.36}, "d33_pm_per_V": {"r²SCAN+rVV10": -3.4, "r²SCAN": -2.7, "PBEsol": -2.1, "LDA": -2.7, "HSE06": -2.7}, "d31_pm_per_V": {"r²SCAN+rVV10": -15.8, "r²SCAN": -11.0, "PBEsol": -8.0, "LDA": -4.7, "HSE06": -9.7}, "d32_pm_per_V": {"r²SCAN+rVV10": -3.4, "r²SCAN": -2.0, "PBEsol": -2.6, "LDA": -2.0, "HSE06": -1.6}, "d15_pm_per_V": {"r²SCAN+rVV10": -5.7, "r²SCAN": -11.5, "PBEsol": 6.6, "LDA": -4.0, "HSE06": -13.4}, "d24_pm_per_V": {"r²SCAN+rVV10": 7.1, "r²SCAN": 5.1, "PBEsol": 7.0, "LDA": 10.3, "HSE06": 3.6}, "d33f_pm_per_V": {"r²SCAN+rVV10": -6.8, "r²SCAN": -5.29, "PBEsol": -4.71, "LDA": -4.71, "HSE06": -4.84}, "C11_C22_C33_GPa": {"r²SCAN+rVV10": [244, 363, 371], "r²SCAN": [254, 372, 379], "PBEsol": [292, 355, 353], "LDA": [368, 394, 382], "HSE06": [247, 377, 382]}, "C23_C13_C12_GPa": {"r²SCAN+rVV10": [107, 59, 80], "r²SCAN": [120, 67, 95], "PBEsol": [109, 77, 104], "LDA": [128, 107, 142], "HSE06": [122, 66, 97]}, "C44_C55_C66_GPa": {"r²SCAN+rVV10": [81, 71, 111], "r²SCAN": [80, 58, 99], "PBEsol": [76, 61, 94], "LDA": [88, 88, 132], "HSE06": [78, 49, 91]}, "Hill_bulk_and_shear_moduli_GPa": {"r²SCAN+rVV10": [158, 98], "r²SCAN": [170, 91], "PBEsol": [173, 90], "LDA": [210, 111], "HSE06": [170, 86]}, "gap_eV": {"r²SCAN+rVV10": 1.98, "r²SCAN": 2.11, "PBEsol": 1.67, "LDA": 1.67, "HSE06": 3.53}, "lattice_constants_A": {"r²SCAN+rVV10": [5.254, 4.993, 5.037], "r²SCAN": [5.287, 5.007, 5.053], "PBEsol": [5.244, 4.992, 5.037], "LDA": [5.165, 4.947, 4.979], "HSE06": [5.295, 5.01, 5.057]}, "what_explains_them_in_r²SCAN+rVV10": {"volume_per_cation_site_A3": 33.03, "density_g_per_cm3": 9.761, "by_element": {"Sc": {"coordination": 6.3, "bond_A": 2.139, "bader_charge_e": 2.14, "mean_born_charge_e": 4.1, "shift_against_O_pm_per_MV_per_cm": 1.0, "shift_against_O_pm_per_percent_of_strain": -1.67}, "Hf": {"coordination": 6.6, "bond_A": 2.121, "bader_charge_e": 2.73, "mean_born_charge_e": 5.25, "shift_against_O_pm_per_MV_per_cm": 1.05, "shift_against_O_pm_per_percent_of_strain": -1.44}, "V": {"coordination": 4.9, "bond_A": 1.857, "bader_charge_e": 2.37, "mean_born_charge_e": 5.76, "shift_against_O_pm_per_MV_per_cm": 1.66, "shift_against_O_pm_per_percent_of_strain": -2.78}, "O": {"coordination": 3.2, "bond_A": 2.094, "bader_charge_e": -1.33, "mean_born_charge_e": -2.6}}, "largest_shear_stress_that_the_held_shape_leaves_GPa": 1.0, "anions'_mean_polar_shift_A": 0.246, "effective_polar_frequency_per_cm": 259, "ions'_part_of_the_permittivity_33": {"linear": 27.4, "between fields of ±1 MV/cm": 27.4}, "with_the_ions_clamped": {"e33_C_per_m2": 0.6, "C33_GPa": 455}, "ions'_part_of_e33_C_per_m2": {"linear": -3.07, "between strains of ±0.5%": -3.14}}}, "tetragonal (P4₂/nmc)": {"mean_static_permittivity": {"r²SCAN+rVV10": 50.0, "r²SCAN": 62.9, "PBEsol": 55.9, "LDA": 59.5, "HSE06": 54.5}, "static_permittivity's_principal_values": {"r²SCAN+rVV10": [21.3, 42.0, 86.6], "r²SCAN": [21.5, 44.0, 123.2], "PBEsol": [22.9, 46.6, 98.3], "LDA": [22.3, 41.9, 114.3], "HSE06": [21.7, 41.4, 100.3]}, "mean_optical_permittivity": {"r²SCAN+rVV10": 4.88, "r²SCAN": 4.85, "PBEsol": 5.31, "LDA": 5.37, "HSE06": 4.51}, "gap_eV": {"r²SCAN+rVV10": 2.7, "r²SCAN": 2.71, "PBEsol": 2.4, "LDA": 2.32, "HSE06": 4.13}, "lattice_constants_A": {"r²SCAN+rVV10": [5.18, 5.054, 5.041], "r²SCAN": [5.204, 5.064, 5.054], "PBEsol": [5.171, 5.055, 5.041], "LDA": [5.107, 5.014, 5.0], "HSE06": [5.198, 5.067, 5.056]}, "share_of_Hf_and_Zr_with_eight_bonds_of_those_that_vacancies_allow": {"r²SCAN+rVV10": 0.57, "r²SCAN": 0.46, "PBEsol": 0.5, "LDA": 0.54, "HSE06": 0.5}, "no_value": {"r²SCAN+rVV10": "It's unstable against some strain, so nothing that rests on its stiffness is given."}, "what_explains_them_in_r²SCAN+rVV10": {"volume_per_cation_site_A3": 32.99, "density_g_per_cm3": 9.772, "by_element": {"Sc": {"coordination": 6.4, "bond_A": 2.163, "bader_charge_e": 2.14, "mean_born_charge_e": 4.05, "shift_against_O_pm_per_MV_per_cm": 4.19}, "Hf": {"coordination": 6.5, "bond_A": 2.127, "bader_charge_e": 2.74, "mean_born_charge_e": 5.3, "shift_against_O_pm_per_MV_per_cm": 3.06}, "V": {"coordination": 4.0, "bond_A": 1.747, "bader_charge_e": 2.32, "mean_born_charge_e": 5.0, "shift_against_O_pm_per_MV_per_cm": 0.99}, "O": {"coordination": 3.1, "bond_A": 2.081, "bader_charge_e": -1.34, "mean_born_charge_e": -2.6}}, "largest_shear_stress_that_the_held_shape_leaves_GPa": 1.6, "anions'_mean_tetragonal_shift_along_a_b_c_A": [0.3, 0.07, 0.0], "effective_polar_frequency_per_cm": 191, "ions'_part_of_the_permittivity_33": {"linear": 77.9, "between fields of ±1 MV/cm": 72.7}}}, "monoclinic (P2₁/c)": {"mean_static_permittivity": {"r²SCAN+rVV10": 20.8, "r²SCAN": 20.3, "PBEsol": 25.1, "LDA": 20.7, "HSE06": 19.4}, "static_permittivity's_principal_values": {"r²SCAN+rVV10": [15.1, 22.6, 24.8], "r²SCAN": [15.3, 22.0, 23.5], "PBEsol": [15.9, 24.1, 35.3], "LDA": [15.3, 22.5, 24.3], "HSE06": [14.7, 20.3, 23.0]}, "mean_optical_permittivity": {"r²SCAN+rVV10": 4.86, "r²SCAN": 4.8, "PBEsol": 5.32, "LDA": 5.39, "HSE06": 4.4}, "Hill_bulk_and_shear_moduli_GPa": {"r²SCAN+rVV10": [168, 88]}, "gap_eV": {"r²SCAN+rVV10": 2.01, "r²SCAN": 2.06, "PBEsol": 1.67, "LDA": 1.61, "HSE06": 3.44}, "lattice_constants_A": {"r²SCAN+rVV10": [5.28, 5.065, 5.147], "r²SCAN": [5.315, 5.088, 5.145], "PBEsol": [5.266, 5.066, 5.151], "LDA": [5.198, 5.018, 5.117], "HSE06": [5.325, 5.1, 5.139]}, "what_explains_them_in_r²SCAN+rVV10": {"angles_deg": [90.0, 90.0, 98.9], "volume_per_cation_site_A3": 34.0, "density_g_per_cm3": 9.484, "by_element": {"Sc": {"coordination": 6.2, "bond_A": 2.132, "bader_charge_e": 2.12, "mean_born_charge_e": 3.99, "shift_against_O_pm_per_MV_per_cm": 0.69}, "Hf": {"coordination": 6.6, "bond_A": 2.119, "bader_charge_e": 2.72, "mean_born_charge_e": 5.19, "shift_against_O_pm_per_MV_per_cm": 0.62}, "V": {"coordination": 4.5, "bond_A": 1.84, "bader_charge_e": 2.36, "mean_born_charge_e": 5.61, "shift_against_O_pm_per_MV_per_cm": 1.42}, "O": {"coordination": 3.2, "bond_A": 2.093, "bader_charge_e": -1.33, "mean_born_charge_e": -2.57}}, "largest_shear_stress_that_the_held_shape_leaves_GPa": 1.7, "effective_polar_frequency_per_cm": 321, "ions'_part_of_the_permittivity_33": {"linear": 18.8, "between fields of ±1 MV/cm": 19.0}}}}, "changes": {"from": "HfO2, stress-free", "the polar phase's mean static permittivity": {"r²SCAN+rVV10": 9.2, "r²SCAN": 6.2, "PBEsol": 6.8, "LDA": 4.1, "HSE06": 6.2, "methods_agree_on_the_sign": "yes"}, "the polar phase's e33, in C/m²": {"r²SCAN+rVV10": -1.07, "r²SCAN": -0.67, "PBEsol": -0.31, "LDA": -0.31, "HSE06": -0.48, "methods_agree_on_the_sign": "yes"}, "the polar phase's d33 with its plane clamped, in pm/V": {"r²SCAN+rVV10": -3.38, "r²SCAN": -2.19, "PBEsol": -1.29, "LDA": -1.07, "HSE06": -1.73, "methods_agree_on_the_sign": "yes"}, "the tetragonal phase's mean static permittivity": {"r²SCAN+rVV10": -29.6, "r²SCAN": -59.2, "PBEsol": -29.5, "LDA": 3.3, "HSE06": -26.8, "methods_agree_on_the_sign": "no"}, "the monoclinic phase's mean static permittivity": {"r²SCAN+rVV10": 3.5, "r²SCAN": 2.7, "PBEsol": 6.9, "LDA": 3.2, "HSE06": 2.4, "methods_agree_on_the_sign": "yes"}}, "r²SCAN+rVV10_structure_of_the_polar_phase": {"cell_A": [[10.508, 0.0, 0.0], [0.0, 9.987, 0.0], [0.0, 0.0, 10.073]], "fractional_positions": {"Sc": "0.9811 0.9912 0.9981; 0.4746 0.4948 0.4960", "Hf": "0.9823 0.9921 0.5013; 0.0180 0.7607 0.7506; 0.0142 0.7607 0.2512; 0.9834 0.4931 0.9952; 0.9885 0.4924 0.4981; 0.0130 0.2574 0.7466; 0.0157 0.2568 0.2468; 0.7664 0.9892 0.7528; 0.7686 0.9934 0.2474; 0.7367 0.7592 0.0061; 0.7302 0.7627 0.5006; 0.7650 0.4933 0.2493; 0.7351 0.2609 0.9984; 0.7345 0.2632 0.5033; 0.4852 0.9856 0.9960; 0.4865 0.9972 0.5066; 0.5073 0.7486 0.7413; 0.5157 0.7601 0.2513; 0.4848 0.4847 0.0130; 0.5136 0.2593 0.7557; 0.2634 0.9908 0.7529; 0.2596 0.9935 0.2440; 0.2330 0.7552 0.0014; 0.2351 0.7602 0.4986; 0.2685 0.4894 0.7550; 0.2649 0.4912 0.2542; 0.2290 0.2523 0.0016; 0.2355 0.2617 0.5036", "V": "0.7786 0.5011 0.7360; 0.5321 0.2479 0.2468", "O": "0.8630 0.8472 0.8724; 0.8824 0.8544 0.6246; 0.8645 0.8573 0.3756; 0.8792 0.8517 0.1265; 0.9343 0.5844 0.8089; 0.8163 0.5894 0.5816; 0.9302 0.5937 0.3241; 0.8173 0.5887 0.0699; 0.8486 0.3679 0.8610; 0.8908 0.3573 0.6182; 0.8597 0.3589 0.3716; 0.8890 0.3550 0.1173; 0.9272 0.0940 0.8203; 0.8148 0.0922 0.5730; 0.9312 0.0930 0.3248; 0.8154 0.0925 0.0744; 0.6133 0.8694 0.8723; 0.6319 0.8990 0.6249; 0.6147 0.9002 0.3748; 0.6338 0.8972 0.1226; 0.6925 0.6227 0.8119; 0.5699 0.6621 0.5690; 0.6822 0.6593 0.3245; 0.5718 0.6559 0.0762; 0.5991 0.3748 0.8929; 0.6564 0.3969 0.6478; 0.6025 0.3812 0.3740; 0.6401 0.3893 0.1316; 0.6733 0.1429 0.8369; 0.5699 0.1657 0.5757; 0.6828 0.1639 0.3181; 0.5664 0.1586 0.0930; 0.3635 0.8541 0.8754; 0.3852 0.8600 0.6255; 0.3656 0.8751 0.3744; 0.3865 0.8542 0.1240; 0.4369 0.5876 0.8308; 0.3197 0.6032 0.5873; 0.4258 0.6027 0.3234; 0.3165 0.5857 0.0730; 0.3590 0.3557 0.8878; 0.3862 0.3573 0.6354; 0.3489 0.3746 0.3911; 0.4003 0.3484 0.1489; 0.4317 0.0887 0.8234; 0.3200 0.0929 0.5718; 0.4419 0.1246 0.3195; 0.3211 0.0867 0.0679; 0.1164 0.8936 0.8756; 0.1345 0.8947 0.6253; 0.1131 0.8974 0.3752; 0.1368 0.8881 0.1284; 0.1790 0.6551 0.8261; 0.0663 0.6632 0.5689; 0.1803 0.6601 0.3247; 0.0643 0.6576 0.0719; 0.1085 0.3882 0.8756; 0.1371 0.3985 0.6257; 0.1081 0.3921 0.3737; 0.1383 0.3926 0.1245; 0.1813 0.1593 0.8202; 0.0667 0.1593 0.5716; 0.1867 0.1609 0.3216; 0.0700 0.1527 0.0768"}}, "notes_on_the_results": {"doubts": ["The polar phase's softest strain has a modulus of 70 GPa in r²SCAN+rVV10, 56 GPa in r²SCAN, 56 GPa in PBEsol, 87 GPa in LDA and 48 GPa in HSE06, so the constants d that involve it are uncertain.", "In every method the tetragonal cell has distorted with the cell's own period, and only 46 to 57% of the Hf and Zr that could have eight bonds keep them. That can halve its permittivity.", "In r²SCAN+rVV10 the tetragonal cell would deform if it were wholly free, so its permittivity is only that of a held cell. The other methods weren't tested for that."]}, "run_times": ["one phase's search with PET-MAD, and its r²SCAN+rVV10 relaxations in our DFT code, 6 runs (96 atoms): 208 to 1,082 s each on 8 vCPUs (Intel Xeon).", "r²SCAN+rVV10 relaxations and responses to fields and strains, for 3 phases, in our DFT code (96 atoms): 4,050 s on 16 vCPUs (AMD EPYC).", "the phases relaxed again in r²SCAN, in our DFT code, with steps from PET-MAD (96 atoms): 296 s on 8 vCPUs (Intel Xeon).", "r²SCAN relaxations and responses to fields and strains, for 3 phases, in our DFT code (96 atoms): 6,184 s on 16 vCPUs (Intel Xeon).", "the phases relaxed again in PBEsol, in our DFT code, with steps from PET-MAD (96 atoms): 348 s on 8 vCPUs (Intel Xeon).", "PBEsol relaxations and responses to fields and strains, for 3 phases, in our DFT code (96 atoms): 1,724 s on 16 vCPUs (Intel Xeon).", "the phases relaxed again in LDA, in our DFT code, with steps from PET-MAD (96 atoms): 219 s on 8 vCPUs (AMD EPYC).", "LDA relaxations and responses to fields and strains, for 3 phases, in our DFT code (96 atoms): 4,980 s on 16 vCPUs (Intel Xeon).", "HSE06 relaxations and responses to fields and strains, for 3 phases, in our DFT code (96 atoms): 559 s on one H100."]}